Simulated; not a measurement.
{"formula": "Ag6CrSiO8", "space_group": "I4_1/amd", "property": "electronic permittivity and Born charges", "method": {"name": "HSE06 perturbation theory, with the ions held, on the structure from r²SCAN", "program": "dft", "known_error": "In our tests of HSE06 on 19 crystals without moments, the electronic permittivity was typically 2% from the measured one, and at worst 35% too low."}, "notes": ["HSE06, or a U, can also open a gap in a crystal that is really a metal, and an insulator's response then doesn't apply to it.", "The indices and the reflectance, at normal incidence, hold well below the gap and above the vibrations, and the polarisability is by Clausius and Mossotti's relation. A single permittivity is a mean over directions, and the single index and the reflectance follow from the mean electronic permittivity. The principal indices are listed lowest first, and the birefringence is their spread.", "Tensors have x along a and y in the plane of a and b, and a Born tensor is that of the atom at its site's listed position, with a row for each direction of the field. An element's sites are numbered in the structure's order.", "The structure's stability wasn't tested in HSE06."], "caution": "Some of these results are doubtful; see the notes after them.", "structure": {"origin_choice": 2, "cell": {"a": 6.952, "c": 18.215}, "sites": [["Ag", "8e", 0, 0.25, 0.1386], ["Ag", "16f", 0.2927, 0, 0], ["Cr", "4a", 0, 0.75, 0.125], ["Si", "4b", 0, 0.25, 0.375], ["O", "16h", 0, 0.0544, 0.9261], ["O", "16h", 0, 0.0562, 0.3234]], "relaxed_in": "r²SCAN", "starting_structure": "a calculated one from the Materials Project"}, "values": {"electronic_permittivity": 4.88, "refractive_index": 2.21, "principal_refractive_indices": [2.175, 2.227, 2.227], "birefringence": 0.052, "reflectance_below_the_gap": 0.142, "electronic_polarisability_Å3_per_formula_unit": 29.6, "electronic_permittivity_tensor": [[4.96, 0, 0], [0, 4.96, 0], [0, 0, 4.73]], "born_charges_e": [{"site": "Ag1", "mean": 1.53, "tensor": [[1.79, 0, 0], [0, 1.42, 0], [0, 0, 1.38]]}, {"site": "Ag2", "mean": 1.16, "tensor": [[1.09, 0, 0], [0, 1.2, 0.51], [0, 0.66, 1.19]]}, {"site": "Cr", "mean": 4.03, "tensor": [[4.32, 0, 0], [0, 4.32, 0], [0, 0, 3.46]]}, {"site": "Si", "mean": 2.39, "tensor": [[1.94, 0, 0], [0, 1.94, 0], [0, 0, 3.31]]}, {"site": "O1", "mean": -1.78, "tensor": [[-1.01, 0, 0], [0, -2.78, 1.4], [0, 1.02, -1.56]]}, {"site": "O2", "mean": -1.75, "tensor": [[-1.63, 0, 0], [0, -1.61, 0.11], [0, -0.2, -2.01]]}]}, "ground_state": {"method": "r²SCAN", "program": "dft", "energy_above_hull_meV_per_atom": 0, "magnetic_order": "none"}, "notes_on_the_results": {"notes": ["The crystal has no gap in r²SCAN, and a separate run found one of 0.68 eV in HSE06.", "Where the gap without exact exchange is narrow or closed, as it is here, HSE06's electronic permittivity can be far off.", "The remaining notes are on the crystal's structure and ground state.", "The ground state's bands, in r²SCAN, touch or overlap only slightly, and that functional can close a real gap."]}, "run_times": {"this_property": ["HSE06 single point (32 atoms, 32 k-points): 57 s on 16 vCPUs (Intel Xeon).", "HSE06 DFPT permittivity and Born charges with their ground state (32 atoms, 32 k-points): 31 min on 32 vCPUs (Intel Xeon).", "Together these used 17 vCPU-hours."]}}